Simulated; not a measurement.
{"formula": "InNbF6", "space_group": "Fm-3m", "property": "band gap under pressure", "method": {"name": "r²SCAN, from cells of slightly less and more volume with the shape and atoms relaxed, at 0 K", "program": "dft", "known_error": "In our tests of r²SCAN on nine mostly stiff crystals without moments, the gap's dE/d ln V was on average 1.0 eV from the measured one and its dE/dP 7 meV per GPa, though a soft crystal's error per GPa can be many times that."}, "notes": ["The remaining notes are on the crystal's structure and ground state.", "The gap of a halide in r²SCAN is typically 25 to 35% too narrow, by our tests."], "caution": "Some of these results are doubtful; see the notes after them.", "structure": {"cell": {"a": 9.357}, "sites": [["In", "4a", 0, 0, 0], ["Nb", "4b", 0.5, 0.5, 0.5], ["F", "24e", 0.2963, 0, 0]], "relaxed_in": "r²SCAN", "starting_structure": "a calculated one from the Alexandria database"}, "values": {"gap_slope_with_pressure_meV_per_GPa": -598, "gap_slope_with_log_volume_eV": 8.38, "least_direct_gap_slope_with_log_volume_eV": 8.38, "hydrostatic_bulk_modulus_GPa": 14.0}, "ground_state": {"method": "r²SCAN", "program": "dft", "energy_above_hull_meV_per_atom": 32, "band_gap_eV": 3.18, "magnetic_order": "none"}, "notes_on_the_results": {"notes": ["With 2% less and more volume (steps of 0.02 in ln V), and the shape and atoms relaxed, the pressure changes by +0.30 and −0.26 GPa, which is a bulk modulus of 14.0 GPa.", "The r²SCAN gap changes by −169 meV when squeezed and by +166 meV when stretched, so dE/d ln V is 8.38 eV and dE/dP is −598.4 meV per GPa.", "The gap stays direct, so the least direct gap has nearly the same slope.", "Its elastic constants didn't settle whether the structure is mechanically stable, and these results are for it with its symmetry kept.", "The remaining notes are on the crystal's structure and ground state.", "The crystal lies 32 meV per atom above another structure of this formula, one from our own calculations in space group P2/c."]}, "run_times": {"this_property": ["r²SCAN relaxation in a fixed cell, 3 runs (8 atoms, 6×6×6 k-mesh): from 8 s (1 step) to 12 s (3 steps) on 4 vCPUs (AMD EPYC), summing to 32 s.", "r²SCAN single point with band energies, 3 runs (8 atoms, 4×4×4 k-mesh, bands at 22 k-points): 7 s each on 4 vCPUs (AMD EPYC), summing to 21 s.", "Together these used 3.5 vCPU-minutes."]}}